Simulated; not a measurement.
{"formula": "Cs3Sn2Br7", "space_group": "I4/mmm", "property": "spin–orbit splittings at the band edges", "method": {"name": "r²SCAN with spin–orbit coupling", "program": "dft", "known_error": "In our tests on 11 semiconductors with no atom heavier than tellurium, r²SCAN's split-off energies were typically 5% under the measured ones (in Carrier and Wei, arXiv:cond-mat/0403409), while its gaps are usually too narrow, and its spin splittings have had only one test against measurement (Sakano et al., arXiv:1205.3005)."}, "notes": ["The bands, and so the gap, were made self-consistent with spin–orbit coupling, with no atom moved.", "The crystal has an inversion, which with time reversal keeps every level twofold, so no band's spins are split.", "Coordinates of k are in the reciprocal axes of the conventional cell.", "The remaining notes are on the crystal's structure and ground state.", "With spin–orbit coupling a gap in r²SCAN+rVV10 is usually too narrow, so it needn't be nearer the real one than the gap without."], "caution": "The crystal's structure or ground state is in some doubt; see the notes after the results.", "structure": {"cell": {"a": 5.765, "c": 29.273}, "sites": [["Cs", "2a", 0, 0, 0], ["Cs", "4e", 0, 0, 0.1797], ["Sn", "4e", 0, 0, 0.3995], ["Br", "2b", 0, 0, 0.5], ["Br", "4e", 0, 0, 0.3007], ["Br", "8g", 0, 0.5, 0.0961]], "relaxed_in": "r²SCAN+rVV10", "starting_structure": "a calculated one from the Alexandria database"}, "values": {"r²SCAN_gap_without_the_coupling_eV": 1.04, "r²SCAN_gap_with_the_coupling_eV": 0.83, "valence_top_at": "zone-boundary point k = (0.5, 0.5, 0)", "conduction_bottom_at": "zone-boundary point k = (0.5, 0.5, 0)", "valence_spin_splitting_meV": 0, "valence_spin_splitting_coefficient_α_eV_Å": 0, "conduction_spin_splitting_meV": 0, "conduction_spin_splitting_coefficient_α_eV_Å": 0}, "ground_state": {"method": "r²SCAN+rVV10", "program": "dft", "energy_above_hull_meV_per_atom": 9, "magnetic_order": "none"}, "notes_on_the_results": {"notes": ["Without the coupling, neither edge is a threefold level that lies clear of the other bands, so no split-off energy is given.", "The remaining notes are on the crystal's structure and ground state.", "At its size, the gap in r²SCAN+rVV10 is typically 20 to 40% too narrow, by our tests, and can be under half the real one."]}, "run_times": {"this_property": ["r²SCAN single point, 2 runs (12 atoms): 13 s (25 k-points) and 22 s (100 k-points) on 4 vCPUs (Intel Xeon).", "r²SCAN single point with band energies, 3 runs (12 atoms, 25 k-points): from 14 s (bands at 7 k-points) to 24 s (bands at 26 k-points) on 4 vCPUs (Intel Xeon), summing to 55 s.", "r²SCAN+SOC single point with band energies (12 atoms, 25 k-points, with a search for the band edges over many further k-points): 10 s on 16 vCPUs (AMD EPYC).", "Together these used 8.7 vCPU-minutes."]}}